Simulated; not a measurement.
{"formula": "Ba2ZnIn3", "space_group": "Cm", "property": "phonon-limited electrical resistivity", "method": {"name": "Harmonic phonons and their coupling to the electrons by linear response in r²SCAN, without spin–orbit coupling, and then the Boltzmann equation, whose result our own script scales to the converged plasma energy", "program": "dft", "known_error": "In our tests it gave 0.35 to 1.6 times the measured resistivities of 37 compounds, and typically 0.85 times."}, "notes": ["The mesh of phonons stands for a supercell 12 Å wide. The electrons' smearing of 0.4 eV, with which the phonons were calculated, can hide a weak charge-density wave. For the sums over the Fermi surface, the phonons and their coupling were interpolated onto a much denser mesh.", "The resistivity that is given without an axis is the inverse of the conductivity's mean over directions, the mean free path is a mean too, and the plasma energy a root mean square.", "In our tests on 20 superconductors, λ in r²SCAN was typically 1.5 times the value inferred from experiment."], "values": {"resistivity_300K_microohm_cm": 62, "principal_resistivity_300K_microohm_cm": [48, 70, 73], "directions_of_principal_resistivity": ["along b", "at 30° to a", "at 15° to c"], "resistivity_rise_300K_percent_per_K": 0.34, "resistivity_77K_microohm_cm": 13, "resistivity_of_8nm_wire_along_best_of_three_axes_300K_microohm_cm": 73, "current_weighted_mean_free_path_300K_nm": 5.5, "drude_lifetime_300K_fs": 9.2, "electronic_thermal_conductivity_by_wiedemann_franz_300K_W_per_m_K": 12, "plasma_energy_eV": 2.9, "principal_plasma_energy_eV": [2.7, 2.8, 3.3], "directions_of_principal_plasma_energy": ["at 27° to c", "at 18° to a", "along b"], "root_mean_square_fermi_speed_1e6_m_per_s": 0.49, "states_of_both_spins_at_fermi_level_per_eV_per_atom": 0.43, "electron_phonon_coupling_lambda": 0.44, "transport_electron_phonon_coupling": 0.46, "phonon_energy_below_which_half_of_the_transport_coupling_lies_meV": 9.0, "phonon_energy_below_which_half_of_the_resistivity_at_77K_lies_meV": 8.6}, "structure": {"cell": {"a": 12.029, "b": 5.131, "c": 8.532, "beta": 135.03}, "sites": [["Ba", "2a", 0, 0, 0], ["Ba", "2a", 0.1038, 0, 0.6036], ["Zn", "2a", 0.3846, 0, 0.5588], ["In", "2a", 0.3907, 0, 0.2138], ["In", "2a", 0.7012, 0, 0.01], ["In", "2a", 0.7219, 0, 0.4019]], "relaxed_in": "r²SCAN", "starting_structure": "a calculated one from the Alexandria database"}, "ground_state": {"method": "r²SCAN", "program": "dft", "energy_above_hull_meV_per_atom": 16, "magnetic_order": "none"}, "notes_on_the_results": {"notes": ["In μΩ cm, the resistivity is 1207 times the transport coupling, λ_tr, over the square of the plasma energy in eV, times 0.99 for how fully 300 K excites the phonons, and times 0.98 for the rest: the current favours the states that scatter least, and the bands change within kT of the Fermi level. The rise with temperature and the value at 77 K are by Ziman's formula, which at 77 K lay 10 to 80% above the full Boltzmann equation in our tests.", "The wire is a square one along b, the best of three directions at right angles, whose walls scatter every electron diffusely. Wires in other directions may differ: in our two tests on cubic metals, they gave up to 7% more in NiAl, and about twice as much in ReO₃.", "The mean free path isn't scaled to the converged plasma energy, and its convergence with the mesh for the Fermi surface wasn't checked. With an eighth of the points on the mesh for the Fermi surface, the resistivity comes out within 1%, and the wire's differs by under 1%. The full mesh's density of states is within 3% of the converged one. The phonons' own mesh wasn't refined. At q = (0, 0, 0.5), q = (0.5, 0.5, 0), q = (0.5, 0.5, 0.5), q = (0.5, 0.5, −0.5) and q = (1, 0, −1) in the reciprocal axes of the cell that is given, where a distortion would double the primitive cell, the phonons are merely interpolated, so an instability there could be missed."]}, "run_times": {"this_property": ["r²SCAN single point, 2 runs (6 atoms): 8 s (45 k-points) and 28 s (500 k-points) on 4 vCPUs (Intel Xeon).", "r²SCAN relaxation (6 atoms, 180 k-points, 4 steps): 8 s on 16 vCPUs (Intel Xeon).", "r²SCAN DFPT electron–phonon coupling with its ground state, Boltzmann resistivity and Eliashberg equations (6 atoms, 324 k-points, 12-point q-mesh, 6,144-point fine k- and q-mesh): 46 min on 60 vCPUs (Intel Xeon).", "Together these used 46 vCPU-hours."]}}